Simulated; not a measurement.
{"formula": "V3Mo3Sb2", "space_group": "R32", "property": "surface energy and work function", "of": {"face": "(1 0 -1 1)", "terminations": ["V, with VMoSb at 1.25 Å beneath it as cut", "VMoSb, with Mo at 1.25 Å beneath it as cut"]}, "method": {"name": "r²SCAN on a slab", "program": "dft", "known_error": "In our r²SCAN tests, work functions were 0.2 eV too low on average and up to 0.7 (37 faces of 16 crystals), and five elements' mean surface energies within 21% of measurement; compounds' are untested."}, "notes": ["The surface stress is rough: in our test on one face of a metal, it went from 0.8 to 1.9 N/m with the mesh and the thickness.", "The cut breaks 20.1 V–Mo (2.50 to 3.08 Å), 16.0 V–Sb (2.75 to 2.79 Å), 12.0 V–V (3.04 to 3.11 Å), 8.0 Mo–Sb (2.79 Å) and 4.0 Mo–Mo (3.07 Å) bonds per nm², for the two new faces together.", "The slab's two sides differ, so its energy and stress are their means, and any pair of numbers is in the order of the terminations.", "The slab is bare and stoichiometric. A learned potential (PET-OMat) chose its cut and starting positions, from which r²SCAN relaxed it, with its middle held. A reconstruction may have been missed, and no other thickness was tried.", "The values leave out spin–orbit coupling."], "structure": {"cell": {"a": 7.067, "c": 8.635}, "sites": [["V", "9d", 0.2537, 0, 0], ["Mo", "9e", 0.7528, 0, 0.5], ["Sb", "6c", 0, 0, 0.2422]], "relaxed_in": "r²SCAN", "starting_structure": "a guess, made by putting other elements into another crystal's structure, and relaxing or resizing it with learned potentials", "slab": {"atoms": 24, "thickness_A": 15.0, "surface_cell": {"a": 4.99, "b": 4.99, "gamma": 90.1}}}, "values": {"mean_surface_energy_J_per_m2": 2.11, "work_function_eV": [3.57, 4.23], "mean_tensile_surface_stress_averaged_over_directions_N_per_m": 2.0, "outer_atoms_move_out_from_slab_middle_A": [{"V": -0.17}, {"V": -0.23, "Mo": -0.21, "Sb": 0.25}]}, "ground_state": {"method": "r²SCAN", "program": "dft", "energy_above_hull_meV_per_atom": 35, "magnetic_order": "none"}, "notes_on_the_results": {"notes": ["Another cut of this face gives 1.98 J/m²."]}, "run_times": {"this_property": ["The learned potential PET-OMat, first guess at the structure, which DFT may not use (8 atoms): 7 s on 4 vCPUs (AMD EPYC).", "The learned potential PET-OMat, screening and relaxations of candidate slabs, 3 runs (at most 112 atoms): from 46 s (1 face) to 3.5 min (12 faces) on 16 vCPUs (AMD EPYC), summing to 5.0 min.", "r²SCAN relaxation in a fixed cell, 5 runs (cell with vacuum): from 52 s (24 atoms, 48 k-points, 8 steps) to 2.5 min (48 atoms, 36 k-points, 6 steps) on 16 vCPUs, summing to 8.3 min.", "r²SCAN single point, 8 runs: from 51 s (8 atoms, 1,672 k-points) to 2.9 min (48 atoms, 64 k-points, cell with vacuum) on 16 vCPUs (Intel Xeon), summing to 12 min.", "r²SCAN single point (8 atoms, 1,573 k-points): 95 s on 4 vCPUs (Intel Xeon).", "Together these used 6.8 vCPU-hours.", "These runs were for 5 cuts of its faces together."]}}